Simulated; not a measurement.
{"subject": "Diffusion of one Al adatom on Ti(0001) under 3% of biaxial compression", "series": ["Adatoms on Ti(0001) under 3% of biaxial compression, in which the adatom changes", "Al adatoms on Ti(0001), under strain, in which the biaxial strain changes"], "substrate": "The cell has Ti₆₄ and one adatom, in 11.26 × 11.26 Å at 60°, and is 22.2 Å high. It was cut from the hcp crystal (a = 2.901 Å in PBEsol, and r²SCAN+rVV10's c/a of 1.580), with close-packed rows along x, and its lowest 32 atoms are held. In PBEsol the slab's moments of over 0.3 μB are all parallel. The clean slab was relaxed in each semilocal method, also from one random shake, after which it distorted by up to 0.34 Å in PBEsol (which lowers the cell by 0.03 eV). Each method keeps its own lowest structure, and the others' began from r²SCAN+rVV10's. No other reconstruction was tried, whatever the real face does.", "method": {"PBEsol": "Plane-wave PAW in the DFT code, with a cutoff of 420 eV (the middle of a smooth one), 3 × 3 k-points centred on Γ, Gaussian smearing of 0.15 eV extrapolated to zero, and a dipole correction. Spin is collinear, with a free moment. Each site and saddle is converged to 0.03 eV/Å on DFT's own forces, and each saddle's DFT curvature along its path is negative or nearly zero, unless a doubt says otherwise. Forces had an SCF tolerance of 1e-6 eV an atom, which is looser than the default. Each energy had the default, and the program's search for lower electronic states. In a magnetic slab that search keeps the order of the slab's moments.", "r²SCAN+rVV10": "Converged in the same way at its own lattice constant (+0.9%), with a cutoff of 450 eV. PBEsol's points didn't give its barriers, so it had a search of its own, from those paths.", "RPBE": "Converged in the same way at its own lattice constant (+2.3%), with a cutoff of 420 eV. PBEsol's points didn't give its barriers, so it had a search of its own, from those paths.", "search": "The learned potential PET-MAD-S v1.6.0, corrected to this case's 208 PBEsol points, proposed the structures. From 25 unlike places it found 22 sites and traced 24 paths between sites, and 6 exchanges with one surface atom, of which DFT followed the lowest if it came within about 0.6 eV of the hops. Every energy here is DFT's, but which sites a saddle joins, and the stability of each point in other directions, rest on that corrected potential. An exchange that DFT didn't follow can still end far below the adatom's lowest site.", "left_out": "The energies have no zero-point or thermal part, and no spin–orbit coupling. The cell is neutral, and the surface has no defects but those named."}, "known_errors": ["No measurement on a strained, capped, alloyed or partly covered metal was compared. Against 87 measured barriers on flat faces, mostly of metals, r²SCAN+rVV10's median error is 26% (0.08 eV), more often too high than too low, which misses our mark of 20%. Between cases that share an adatom or a substrate and differ by over 0.1 eV, it has the right order in 169 of 186 pairs, with a mean error of 47% of the mean difference. The measurements have errors too, and those of different laboratories sometimes differ severalfold. On the 67 that all three have, the median errors are 25% in r²SCAN+rVV10, 26% in PBEsol and 19% in RPBE.", "Against 26 measured adsorption energies of metal atoms, nearly all on metals, r²SCAN+rVV10's median error is 26% (0.53 eV; always guessing the measured median gives 15%), and it binds too strongly in 21. That misses our mark of 10%.", "A harder search from other starts, begun on another potential, was made for 24 random cases of this sort. It changed none of 31 barriers by over 0.03 eV, and 2 more had a value in only one of the searches. Rearranged structures are only met by chance, and it met one over 0.1 eV below the usual search's lowest in 1 of those cases. In one its lowest site was 1.6 eV (20%) higher.", "In 15 random cases on flat metals, two more layers with a finer k-mesh and more vacuum changed barriers by a mean of 0.01 eV (2% of their mean size) and at most 0.03 eV, and adsorption energies by a mean of 0.04 eV (1% or less of their mean size) and at most 0.14 eV. In 1 case the larger cell gave no barrier. In one more the two cells' lowest sites were unlike structures, 2.8 eV apart.", "In 11 random cases on flat metals, a wider cell changed barriers by a mean of 0.01 eV (3% of their mean size) and at most 0.07 eV, and adsorption energies by a mean of 0.04 eV (1% of their mean size) and at most 0.11 eV. In one more the two cells' lowest sites were unlike structures, 1.1 eV apart."], "meanings": "An adsorption energy is from the clean slab and the free atom, and is negative where the atom binds. A barrier for hopping is the highest saddle on the lowest route that was found from the adatom's lowest site to a copy of it, less that site's energy. A structure counts as rearranged, and not as a site, if an atom of the slab has left its place, or if the adatom lies over 2 Å below where it would touch the slab from above (by covalent radii).", "doubts": ["Some of these results are doubtful; see the notes after them."], "energies_eV": {"barrier for hopping, in the easiest direction": {"PBEsol": 0.029, "r²SCAN+rVV10": 0.152, "RPBE": 0.019}, "adsorption energy": {"PBEsol": -4.104, "r²SCAN+rVV10": -3.97, "RPBE": -3.334}}, "agreement_between_methods": ["The barrier for hopping spans 0.133 eV among these 3 methods, or 200% of their mean size.", "The adsorption energy spans 0.770 eV among these 3 methods, or 20% of their mean size.", "They agree on the sign of each energy that more than one of them gives."], "rates_per_second": {"about": "At 25, 100, 250 and 400 °C, for crossing one copy of that saddle from the site that its barrier counts from, by transition-state theory with no tunnelling or recrossing. Every method takes PBEsol's prefactors, which treat the adatom alone, on a held slab, as a quantum harmonic oscillator. The prefactors haven't been checked against measurements, and an error of 0.1 eV in a barrier changes a rate 49-fold at 25 °C and 5.6-fold at 400 °C.", "hopping, in the easiest direction": {"prefactor": "4.2e12, 4.2e12, 4.2e12, 4.1e12 (from vibrations of 3.6, 3.6 and 8.1 THz at the site, and 3.1 and 8.2 THz across the saddle)", "note": "The barrier is under 3 kT from 25 °C in PBEsol and RPBE, and from 400 °C in r²SCAN+rVV10. The motion is then no longer by separate hops, and the rate is only a scale.", "PBEsol": "1.4e12, 1.7e12, 2.2e12, 2.5e12", "r²SCAN+rVV10": "1.1e10, 3.7e10, 1.4e11, 3.0e11", "RPBE": "2.0e12, 2.3e12, 2.7e12, 3.0e12", "fastest_over_slowest": "1.8e2, 63, 19, 9.9"}}, "routes_in_PBEsol": {"barrier for hopping, in the easiest direction": "Routes of this height span the whole plane. On the corrected potential one of them has 15 moves, of 1.4, 0.8, 0.7, 1.3, 1.4, 1.5, 0.4, 0.9, 1.1, 0.4, 1.2, 1.1, 0.9, 0.4 and 1.5 Å, and advances by (5.6, 9.7) Å."}, "sites_and_saddles_in_PBEsol": {"lowest site": {"place": "an fcc hollow (above no atom of the second layer)", "nearest_neighbours_A": "2 Ti at 2.64, 1 Ti at 2.65", "height_over_the_clean_slab's_outermost_atom_A": 1.56, "most_displaced_atom_of_the_slab": "Ti, by 0.33 Å", "adatom's_Hirshfeld_moment_muB_along_the_top_layer's": 0.0, "change_in_the_work_function_eV": -0.08, "atoms_around_the_adatom_A": "Al 0.00 0.00 0.00; Ti 1.44 0.82 -2.05; Ti -1.45 0.81 -2.05; Ti -0.01 -1.70 -2.03; Ti 0.00 3.07 -1.65; Ti -2.68 -1.57 -1.63; Ti 2.67 -1.58 -1.65"}, "saddle of the hop": {"energy_over_the_lowest_site_eV": 0.029, "place": "0.4 Å from an hcp hollow (above an atom of the second layer)", "nearest_neighbours_A": "2 Ti at 2.60, 1 Ti at 2.76", "height_over_the_clean_slab's_outermost_atom_A": 1.63, "most_displaced_atom_of_the_slab": "Ti, by 0.44 Å", "adatom's_Hirshfeld_moment_muB_along_the_top_layer's": 0.0, "change_in_the_work_function_eV": -0.05, "adatom's_rough_share_of_the_motion_along_the_path": 0.57, "atoms_around_the_adatom_A": "Al 0.00 0.00 0.00; Ti 1.05 -0.98 -2.16; Ti -0.35 1.44 -2.14; Ti -1.70 -0.96 -1.95; Ti 2.38 1.40 -1.70; Ti -0.35 -3.41 -1.78; Ti -3.16 1.45 -1.80"}, "other site 1": {"energy_over_the_lowest_site_eV": 0.001, "place": "an fcc hollow (above no atom of the second layer)", "nearest_neighbours_A": "2 Ti at 2.64, 1 Ti at 2.65", "height_over_the_clean_slab's_outermost_atom_A": 1.56, "most_displaced_atom_of_the_slab": "Ti, by 0.26 Å", "adatom's_Hirshfeld_moment_muB_along_the_top_layer's": 0.0, "change_in_the_work_function_eV": -0.08, "atoms_around_the_adatom_A": "Al 0.00 0.00 0.00; Ti 1.43 0.84 -2.05; Ti -0.02 -1.68 -2.04; Ti -1.47 0.83 -2.04; Ti 2.66 -1.54 -1.65; Ti -0.03 3.09 -1.65; Ti -2.70 -1.56 -1.64"}, "other site 2": {"energy_over_the_lowest_site_eV": 0.02, "place": "0.7 Å from an hcp hollow (above an atom of the second layer)", "nearest_neighbours_A": "1 Ti at 2.49, 1 Ti at 2.76, 1 Ti at 2.78", "height_over_the_clean_slab's_outermost_atom_A": 1.62, "most_displaced_atom_of_the_slab": "Ti, by 0.40 Å", "adatom's_Hirshfeld_moment_muB_along_the_top_layer's": 0.0, "change_in_the_work_function_eV": -0.05, "atoms_around_the_adatom_A": "Al 0.00 0.00 0.00; Ti 0.02 0.99 -2.29; Ti -1.35 -1.41 -1.96; Ti 1.38 -1.42 -1.95; Ti -2.72 0.96 -1.71; Ti 2.77 0.96 -1.72; Ti -1.44 3.40 -1.84; Ti 1.47 3.40 -1.84"}, "other site 3": {"energy_over_the_lowest_site_eV": 0.025, "place": "0.5 Å from a bridge", "nearest_neighbours_A": "1 Ti at 2.48, 1 Ti at 2.75, 1 Ti at 2.91", "height_over_the_clean_slab's_outermost_atom_A": 1.61, "most_displaced_atom_of_the_slab": "Ti, by 0.40 Å", "adatom's_Hirshfeld_moment_muB_along_the_top_layer's": 0.0, "change_in_the_work_function_eV": -0.05, "atoms_around_the_adatom_A": "Al 0.00 0.00 0.00; Ti 0.90 -0.14 -2.30; Ti -1.91 -0.12 -1.98; Ti -0.51 2.19 -1.85; Ti -0.50 -2.50 -1.77; Ti 2.27 2.27 -1.74; Ti 2.21 -2.56 -1.78; Ti 3.73 -0.10 -1.84"}}, "in_the_other_searches": {"r²SCAN+rVV10": {"lowest site": {"place": "the site atop an atom", "nearest_neighbours_A": "1 Ti at 2.40", "size_of_the_adatom's_moment_muB": 0.22}, "saddle of the easiest hop": {"place": "0.4 Å from a bridge", "nearest_neighbours_A": "1 Ti at 2.60, 1 Ti at 2.61, 1 Ti at 2.78", "size_of_the_adatom's_moment_muB": 0.31}}, "RPBE": {"lowest site": {"place": "0.7 Å from an hcp hollow (above an atom of the second layer)", "nearest_neighbours_A": "1 Ti at 2.52, 2 Ti at 2.85", "size_of_the_adatom's_moment_muB": 0.08}, "saddle of the easiest hop": {"place": "0.3 Å from the site atop an atom", "nearest_neighbours_A": "1 Ti at 2.44", "size_of_the_adatom's_moment_muB": 0.09}}}, "clean_surface": {"work_function_eV": {"PBEsol": 4.47, "r²SCAN+rVV10": 4.09, "RPBE": 4.13}, "top_layer's_d_band_centre_from_the_Fermi_level_eV": {"PBEsol": {"Ti": 1.12}}, "largest_Hirshfeld_moment_of_an_atom_muB": {"PBEsol": 0.34, "r²SCAN+rVV10": 1.49, "RPBE": 1.03}}, "free_atom": {"moment_muB": {"PBEsol": 1.0, "r²SCAN+rVV10": 1.0, "RPBE": 1.0}}, "notes_on_the_results": {"doubts": ["The search in PBEsol ended with a site or path that DFT hadn't converged and that might change a barrier.", "At the saddle of the hop an atom far from the adatom has moved by 0.4 Å, so its energy probably depends on the cell's size.", "At the other site 2 an atom far from the adatom has moved by 0.4 Å, so its energy probably depends on the cell's size.", "For the lowest site, saddle of the hop, other site 1, other site 2, other site 3 and clean slab, the program warned in PBEsol that it couldn't confirm the electronic state as the lowest.", "The clean slab takes another structure in PBEsol than in r²SCAN+rVV10, so their values are for unlike surfaces."]}, "run_times": ["r²SCAN+rVV10 relaxation of a bulk metal in the DFT code (2 atoms): 12 s on 8 vCPUs (AMD EPYC).", "r²SCAN+rVV10 relaxation of a clean slab (64 atoms): 1,683 s on 16 vCPUs (AMD EPYC).", "PBEsol relaxation of a bulk metal in the DFT code (2 atoms): 9 s on 8 vCPUs (AMD EPYC).", "PBEsol relaxation of a clean slab, 2 runs (64 atoms): 147 to 1,317 s each on 16 vCPUs (Intel Xeon).", "search for sites and paths on the learned potential PET-MAD-S v1.6.0 (65 atoms): 1,171 s on 8 vCPUs (AMD EPYC).", "PBEsol single points that steer the search in the DFT code, 45 runs (65 atoms): 12 to 31 s each on one H100.", "search for sites and paths on the learned potential PET-MAD-S v1.6.0, corrected to the DFT points so far, 13 runs (65 atoms): 294 to 1,776 s each on 16 vCPUs (AMD EPYC, Intel Xeon).", "PBEsol points that settle a minimum, and its search for lower states, in the DFT code, 6 runs (65 atoms): 44 to 118 s each on one H100.", "PBEsol points that settle a saddle, and its search for lower states, in the DFT code, 22 runs (65 atoms): 53 to 122 s each on one H100.", "search for sites and paths on the learned potential PET-MAD-S v1.6.0, corrected to the DFT points so far, 2 runs (65 atoms): 193 to 444 s each on 8 vCPUs (AMD EPYC, Intel Xeon).", "PBEsol single point of a clean slab, with the search for lower states, in the DFT code (64 atoms): 694 s on 16 vCPUs (Intel Xeon).", "PBEsol states of a free atom in the DFT code (1 atoms): 65 s on 8 vCPUs (AMD EPYC).", "PBEsol single points for the adatom's vibrations in the DFT code, 2 runs (65 atoms): 26 to 77 s each on one H100.", "r²SCAN+rVV10 single point of a clean slab, with the search for lower states, in the DFT code (64 atoms): 656 s on 16 vCPUs (Intel Xeon 6975P-C).", "r²SCAN+rVV10 states of a free atom in the DFT code (1 atoms): 222 s on 8 vCPUs (AMD EPYC).", "r²SCAN+rVV10 points that settle a minimum, and its search for lower states, in the DFT code, 4 runs (65 atoms): 59 to 76 s each on one H100.", "r²SCAN+rVV10 points that settle a saddle, and its search for lower states, in the DFT code, 5 runs (65 atoms): 55 to 81 s each on one H100.", "RPBE relaxation of a bulk metal in the DFT code (2 atoms): 9 s on 8 vCPUs (AMD EPYC).", "RPBE relaxation of a clean slab, 2 runs (64 atoms): 71 to 881 s each on 16 vCPUs (Intel Xeon, Intel Xeon 6975P-C).", "RPBE single point of a clean slab, with the search for lower states, in the DFT code (64 atoms): 1,056 s on 16 vCPUs (AMD EPYC 9755).", "RPBE states of a free atom in the DFT code (1 atoms): 41 s on 8 vCPUs (AMD EPYC).", "RPBE points that settle a minimum, and its search for lower states, in the DFT code, 4 runs (65 atoms): 41 to 107 s each on one H100.", "RPBE points that settle a saddle, and its search for lower states, in the DFT code, 6 runs (65 atoms): 36 to 87 s each on one H100."]}